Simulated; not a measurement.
{"formula": "SrRu4Bi12", "space_group": "Im-3", "property": "relaxed structure and formation energy", "method": {"name": "r²SCAN+rVV10", "program": "dft"}, "notes": ["A learned potential took the relaxation's first steps, and DFT finished it. No distortion of lower symmetry was looked for, except any that an order of spins or orbitals brings, so the crystal may be unstable against one.", "The hull is built from a list of measured and predicted phases of these elements, in the same method. Most of those were relaxed by a learned potential and then loosely by DFT, which in a few left the potential's cell as it was.", "In our tests the cohesive energies of 22 transition metals missed by 0.4 eV per atom on average, and a compound carries its elements' errors in proportion.", "Without spin–orbit coupling, which lowers free atoms of Tl, Pb, Bi and Po, the cohesive energy is too high.", "The states at the Fermi level are averaged over about 0.1 eV.", "The formation energy is relative to fcc Sr (ferromagnetic in r²SCAN+rVV10, unlike the real metal; the moments lower that metal by about 8 meV per Sr atom), hcp Ru and rhombohedral Bi.", "Our list of phases has no other structure of this formula, so none was compared."], "caution": "Some of these results are doubtful; see the notes after them.", "values": {"formation_energy_eV_per_atom": -0.073, "energy_above_hull_meV_per_atom": 56, "cohesive_energy_eV_per_atom": 3.56, "band_gap_eV": 0.0, "states_at_fermi_level_per_eV_per_atom": 0.76, "unenhanced_sommerfeld_coefficient_mJ_per_K2_per_mol_of_atoms": 1.79, "density_g_per_cm3": 10.94, "volume_Å3_per_atom": 26.78, "magnetic_order": "none", "formation_energy_with_spin_orbit_eV_per_atom": -0.032, "band_gap_with_spin_orbit_eV": 0.0, "states_at_fermi_level_with_spin_orbit_per_eV_per_atom": 0.53, "dimensions_of_bonding": 3, "is_polar": false, "nearest_neighbours_Å": {"Ru–Bi": 2.71, "Sr–Bi": 3.63}, "neighbours": {"Sr": "12 Bi at 3.63 Å [distorted icosahedron]", "Ru": "6 Bi at 2.71 Å [octahedron, angles 84 to 96°]", "Bi": "2 Ru at 2.71 Å (127° apart), 2 Bi at 3.12 and 3.14 Å and 1 Sr at 3.63 Å"}, "lowest_mixture_of_other_formulas": [{"formula": "Bi", "share_of_atoms": 0.588}, {"formula": "Ru", "share_of_atoms": 0.235}, {"formula": "SrBi2", "space_group": "P2_1/m", "share_of_atoms": 0.176, "formation_energy_eV_per_atom": -0.726, "structure_is_by_analogy": true}], "energy_above_that_mixture_meV_per_atom": 56}, "structure": {"cell": {"a": 9.692}, "sites": [["Sr", "2a", 0, 0, 0], ["Ru", "8c", 0.25, 0.25, 0.25], ["Bi", "24g", 0, 0.161, 0.3378]], "relaxed_in": "r²SCAN+rVV10", "before_relaxation": {"source": "a guess, made by putting other elements into another crystal's structure, and relaxing or resizing it with learned potentials", "space_group": "Im-3", "cell": {"a": 9.743}, "sites": [["Sr", "2a", 0, 0, 0], ["Ru", "8c", 0.25, 0.25, 0.25], ["Bi", "24g", 0, 0.1598, 0.3385]]}}, "notes_on_the_results": {"notes": ["The values with spin–orbit coupling rest on a further run, with no atom moved. All the others leave it out. In our tests on four compounds of Pb, formation energies lay 0.12 eV per atom below measured enthalpies on average without the coupling, and 0.03 below with it. The coupling's change in the states at the Fermi level is only rough, above all near a band's edge, since its tetrahedra aren't corrected for the bands' curvature.", "The relaxed crystal is itself among the listed phases, one built by analogy with a form of SrRu₄Sb₁₂.", "No lower state came from starting with parallel or opposed spins. The first, coarse run had moments, which died in the relaxation.", "Spin–orbit coupling's change in the states at the Fermi level is so large that it may come from a sharp peak in the density of states, and is then unreliable."], "on_the_method": {"known_error": "On compounds with a large volume per atom in our tests, it missed measured formation enthalpies by 0.06 eV per atom and volumes by 1.7% on average. Its competing phases and elements may have used any of our builds. Put on one zero, their energies agreed within 0.13 meV per atom in nine of ten, but about one magnetic run in fifty ended in another state."}}, "run_times": {"relaxation_and_ground_state": ["The learned potential PET-MAD, first guess at the structure, which DFT may not use (17 atoms): 5 s on 4 vCPUs (AMD EPYC).", "r²SCAN+rVV10 single point, 3 runs (17 atoms): from 9 s (5×5×5 k-mesh, light settings) to 18 s (3×3×3 k-mesh, spin-polarised) on 4 vCPUs (Intel Xeon), summing to 37 s.", "r²SCAN+rVV10 single point, 6 runs: from 10 s (17 atoms, 5×5×5 k-mesh, spin-polarised, light settings) to 32 s (34 atoms, 54 k-points, spin-polarised, light settings) on 16 vCPUs (Intel Xeon), summing to 1.9 min.", "r²SCAN+rVV10 relaxation, 2 runs (17 atoms, 5×5×5 k-mesh, spin-polarised, 5 steps): 17 to 32 s each on 16 vCPUs.", "r²SCAN+rVV10 single point with band energies (17 atoms, 5×5×5 k-mesh, bands at 35 k-points): 16 s on 16 vCPUs (Intel Xeon).", "r²SCAN+rVV10 single point with density of states (17 atoms, 4×4×4 k-mesh, 8×8×8 k-mesh for the density of states): 8 s on 16 vCPUs (Intel Xeon).", "r²SCAN+rVV10+SOC single point with density of states (17 atoms, 4×4×4 k-mesh, 8×8×8 k-mesh for the density of states): 29 s on 16 vCPUs (Intel Xeon).", "Together these used 61 vCPU-minutes."]}}